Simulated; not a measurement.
{"formula": "Cu2Ta4O11", "space_group": "C2/c", "property": "infrared spectrum", "method": {"name": "r²SCAN, from the harmonic vibrations at Γ and the Born charges", "program": "dft", "known_error": "In our tests of r²SCAN on 200 measured infrared and Raman lines of 41 crystals, half of the frequencies were within 1.6% and nine in ten within 7%, soft ones worst, but no intensity was compared with a measurement."}, "notes": ["By symmetry, the optical modes are 20Ag + 22Bg, seen in Raman spectra alone; and 28Au + 29Bu, seen in infrared spectra alone.", "Only a few kinds of bond are examined in naming a mode's motion, so it may also stretch others.", "The lines are at their harmonic, transverse frequencies. Stability away from Γ wasn't calculated. Intensities are areas, averaged over directions and for a mole of the formula as it's written. A relative one has the largest as 100, and is null where symmetry forbids the line. Brackets give the direction of the field that is absorbed. Only the main shares of the kinetic energy are given.", "The values leave out spin–orbit coupling.", "The remaining notes are on the crystal's structure and ground state.", "r²SCAN binds monovalent Cu in oxides too weakly against divalent Cu and the metal, by about 0.1 eV for each Cu atom in our test against measurement. So it makes Cu₂O unstable against CuO and Cu, though the real one is stable.", "r²SCAN puts Cu's and Ag's filled d levels too high, so such a compound's gap is typically 0.8 to 1.5 eV too narrow, and can close."], "values": {"infrared_active_lines": 57, "strongest_line_cm-1": 300, "its_intensity_km_per_mol": 4201, "total_intensity_km_per_mol": 26989, "highest_polar_longitudinal_frequency_cm-1": 896, "lines": [{"frequency_cm-1": 34, "symmetry": "Bu (⊥ b)", "relative_intensity": 3, "raman_active": false, "kinetic_energy": "Ta 84%"}, {"frequency_cm-1": 39, "symmetry": "Au (∥ b)", "relative_intensity": 3, "raman_active": false, "kinetic_energy": "Ta 50%, Cu 48%"}, {"frequency_cm-1": 47, "symmetry": "Bu (⊥ b)", "relative_intensity": 0, "raman_active": false, "kinetic_energy": "Cu 93%"}, {"frequency_cm-1": 52, "symmetry": "Au (∥ b)", "relative_intensity": 2, "raman_active": false, "kinetic_energy": "Cu 57%, Ta 40%"}, {"frequency_cm-1": 54, "symmetry": "Ag", "relative_intensity": null, "raman_active": true, "kinetic_energy": "Ta 89%"}, {"frequency_cm-1": 54, "symmetry": "Bg", "relative_intensity": null, "raman_active": true, "kinetic_energy": "Ta 91%"}, {"frequency_cm-1": 71, "symmetry": "Au (∥ b)", "relative_intensity": 0, "raman_active": false, "kinetic_energy": "Cu 77%, Ta 20%"}, {"frequency_cm-1": 74, "symmetry": "Bu (⊥ b)", "relative_intensity": 0, "raman_active": false, "kinetic_energy": "Cu 92%"}, {"frequency_cm-1": 82, "symmetry": "Au (∥ b)", "relative_intensity": 0, "raman_active": false, "kinetic_energy": "Cu 53%, Ta 39%"}, {"frequency_cm-1": 91, "symmetry": "Bu (⊥ b)", "relative_intensity": 18, "raman_active": false, "kinetic_energy": "Ta 54%, Cu 32%"}, {"frequency_cm-1": 96, "symmetry": "Bu (⊥ b)", "relative_intensity": 7, "raman_active": false, "kinetic_energy": "Cu 62%, Ta 34%"}, {"frequency_cm-1": 103, "symmetry": "Au (∥ b)", "relative_intensity": 2, "raman_active": false, "kinetic_energy": "Cu 81%"}, {"frequency_cm-1": 104, "symmetry": "Bu (⊥ b)", "relative_intensity": 10, "raman_active": false, "kinetic_energy": "Cu 44%, Ta 42%"}, {"frequency_cm-1": 111, "symmetry": "Bu (⊥ b)", "relative_intensity": 2, "raman_active": false, "kinetic_energy": "Cu 79%, Ta 15%"}, {"frequency_cm-1": 113, "symmetry": "Au (∥ b)", "relative_intensity": 1, "raman_active": false, "kinetic_energy": "Cu 74%, Ta 19%"}, {"frequency_cm-1": 117, "symmetry": "Au (∥ b)", "relative_intensity": 7, "raman_active": false, "kinetic_energy": "Ta 44%, Cu 42%"}, {"frequency_cm-1": 133, "symmetry": "Bg", "relative_intensity": null, "raman_active": true, "kinetic_energy": "Ta 74%, O 26%"}, {"frequency_cm-1": 135, "symmetry": "Bu (⊥ b)", "relative_intensity": 17, "raman_active": false, "kinetic_energy": "Ta 48%, Cu 28%, O 24%"}, {"frequency_cm-1": 138, "symmetry": "Ag", "relative_intensity": null, "raman_active": true, "kinetic_energy": "Ta 76%, O 24%"}, {"frequency_cm-1": 145, "symmetry": "Au (∥ b)", "relative_intensity": 0, "raman_active": false, "kinetic_energy": "Ta 86%"}, {"frequency_cm-1": 154, "symmetry": "Ag", "relative_intensity": null, "raman_active": true, "kinetic_energy": "Ta 92%"}, {"frequency_cm-1": 156, "symmetry": "Bg", "relative_intensity": null, "raman_active": true, "kinetic_energy": "Ta 64%, O 36%"}, {"frequency_cm-1": 165, "symmetry": "Bu (⊥ b)", "relative_intensity": 11, "raman_active": false, "kinetic_energy": "O 51%, Ta 41%"}, {"frequency_cm-1": 167, "symmetry": "Au (∥ b)", "relative_intensity": 11, "raman_active": false, "kinetic_energy": "Ta 53%, O 32%"}, {"frequency_cm-1": 173, "symmetry": "Bg", "relative_intensity": null, "raman_active": true, "kinetic_energy": "Ta 52%, O 48%"}, {"frequency_cm-1": 182, "symmetry": "Ag", "relative_intensity": null, "raman_active": true, "kinetic_energy": "Ta 69%, O 31%"}, {"frequency_cm-1": 183, "symmetry": "Bg", "relative_intensity": null, "raman_active": true, "kinetic_energy": "O 52%, Ta 48%"}, {"frequency_cm-1": 183, "symmetry": "Bu (⊥ b)", "relative_intensity": 6, "raman_active": false, "kinetic_energy": "O 68%, Ta 30%"}, {"frequency_cm-1": 184, "symmetry": "Au (∥ b)", "relative_intensity": 1, "raman_active": false, "kinetic_energy": "Ta 72%, O 23%"}, {"frequency_cm-1": 193, "symmetry": "Au (∥ b)", "relative_intensity": 4, "raman_active": false, "kinetic_energy": "O 49%, Ta 33%, Cu 18%"}, {"frequency_cm-1": 201, "symmetry": "Ag", "relative_intensity": null, "raman_active": true, "kinetic_energy": "O 94%"}, {"frequency_cm-1": 201, "symmetry": "Bu (⊥ b)", "relative_intensity": 18, "raman_active": false, "kinetic_energy": "O 60%, Ta 23%, Cu 17%"}, {"frequency_cm-1": 208, "symmetry": "Au (∥ b)", "relative_intensity": 0, "raman_active": false, "kinetic_energy": "O 83%"}, {"frequency_cm-1": 217, "symmetry": "Au (∥ b)", "relative_intensity": 2, "raman_active": false, "kinetic_energy": "Cu 48%, Ta 38%"}, {"frequency_cm-1": 217, "symmetry": "Bg", "relative_intensity": null, "raman_active": true, "kinetic_energy": "O 94%"}, {"frequency_cm-1": 220, "symmetry": "Bu (⊥ b)", "relative_intensity": 3, "raman_active": false, "kinetic_energy": "O 61%, Ta 27%"}, {"frequency_cm-1": 231, "symmetry": "Ag", "relative_intensity": null, "raman_active": true, "kinetic_energy": "O 91%"}, {"frequency_cm-1": 239, "symmetry": "Bg", "relative_intensity": null, "raman_active": true, "kinetic_energy": "Ta 83%, O 17%"}, {"frequency_cm-1": 248, "symmetry": "Bu (⊥ b)", "relative_intensity": 10, "raman_active": false, "kinetic_energy": "Ta 67%, O 31%"}, {"frequency_cm-1": 253, "symmetry": "Au (∥ b)", "relative_intensity": 1, "raman_active": false, "kinetic_energy": "O 69%, Ta 17%"}, {"frequency_cm-1": 261, "symmetry": "Au (∥ b)", "relative_intensity": 26, "raman_active": false, "kinetic_energy": "O 85%"}, {"frequency_cm-1": 266, "symmetry": "Bu (⊥ b)", "relative_intensity": 0, "raman_active": false, "kinetic_energy": "Ta 54%, Cu 31%"}, {"frequency_cm-1": 268, "symmetry": "Ag", "relative_intensity": null, "raman_active": true, "kinetic_energy": "O 82%, Ta 18%"}, {"frequency_cm-1": 278, "symmetry": "Bg", "relative_intensity": null, "raman_active": true, "kinetic_energy": "O 76%, Ta 24%"}, {"frequency_cm-1": 279, "symmetry": "Bu (⊥ b)", "relative_intensity": 32, "raman_active": false, "kinetic_energy": "O 59%, Ta 31%"}, {"frequency_cm-1": 299, "symmetry": "Au (∥ b)", "relative_intensity": 21, "raman_active": false, "kinetic_energy": "O 76%, Ta 23%"}, {"frequency_cm-1": 300, "symmetry": "Bu (⊥ b)", "relative_intensity": 100, "raman_active": false, "kinetic_energy": "O 67%, Ta 28%"}, {"frequency_cm-1": 308, "symmetry": "Ag", "relative_intensity": null, "raman_active": true, "kinetic_energy": "O 78%, Ta 22%"}, {"frequency_cm-1": 311, "symmetry": "Bg", "relative_intensity": null, "raman_active": true, "kinetic_energy": "O 99%"}, {"frequency_cm-1": 315, "symmetry": "Bu (⊥ b)", "relative_intensity": 1, "raman_active": false, "kinetic_energy": "O 76%, Ta 23%"}, {"frequency_cm-1": 320, "symmetry": "Bu (⊥ b)", "relative_intensity": 16, "raman_active": false, "kinetic_energy": "O 88%"}, {"frequency_cm-1": 324, "symmetry": "Bg", "relative_intensity": null, "raman_active": true, "kinetic_energy": "O 86%"}, {"frequency_cm-1": 326, "symmetry": "Ag", "relative_intensity": null, "raman_active": true, "kinetic_energy": "O 96%"}, {"frequency_cm-1": 328, "symmetry": "Bg", "relative_intensity": null, "raman_active": true, "kinetic_energy": "O 91%"}, {"frequency_cm-1": 333, "symmetry": "Au (∥ b)", "relative_intensity": 9, "raman_active": false, "kinetic_energy": "O 93%"}, {"frequency_cm-1": 339, "symmetry": "Bu (⊥ b)", "relative_intensity": 5, "raman_active": false, "kinetic_energy": "O 92%"}, {"frequency_cm-1": 339, "symmetry": "Ag", "relative_intensity": null, "raman_active": true, "kinetic_energy": "O 98%"}, {"frequency_cm-1": 351, "symmetry": "Au (∥ b)", "relative_intensity": 6, "raman_active": false, "kinetic_energy": "O 71%, Ta 20%"}, {"frequency_cm-1": 398, "symmetry": "Bu (⊥ b)", "relative_intensity": 8, "raman_active": false, "kinetic_energy": "O 78%, Ta 21%"}, {"frequency_cm-1": 401, "symmetry": "Bg", "relative_intensity": null, "raman_active": true, "kinetic_energy": "O 93%"}, {"frequency_cm-1": 413, "symmetry": "Au (∥ b)", "relative_intensity": 16, "raman_active": false, "kinetic_energy": "O 85%"}, {"frequency_cm-1": 431, "symmetry": "Bg", "relative_intensity": null, "raman_active": true, "kinetic_energy": "O 86%"}, {"frequency_cm-1": 434, "symmetry": "Ag", "relative_intensity": null, "raman_active": true, "kinetic_energy": "O 95%"}, {"frequency_cm-1": 462, "symmetry": "Au (∥ b)", "relative_intensity": 0, "raman_active": false, "kinetic_energy": "O 96%"}, {"frequency_cm-1": 462, "symmetry": "Ag", "relative_intensity": null, "raman_active": true, "kinetic_energy": "O 96%"}, {"frequency_cm-1": 482, "symmetry": "Bu (⊥ b)", "relative_intensity": 18, "raman_active": false, "kinetic_energy": "O 98%", "motion": "stretches Ta–O"}, {"frequency_cm-1": 482, "symmetry": "Ag", "relative_intensity": null, "raman_active": true, "kinetic_energy": "O 98%", "motion": "stretches Ta–O"}, {"frequency_cm-1": 482, "symmetry": "Au (∥ b)", "relative_intensity": 30, "raman_active": false, "kinetic_energy": "O 98%", "motion": "stretches Ta–O"}, {"frequency_cm-1": 484, "symmetry": "Bg", "relative_intensity": null, "raman_active": true, "kinetic_energy": "O 97%", "motion": "stretches Ta–O"}, {"frequency_cm-1": 486, "symmetry": "Bu (⊥ b)", "relative_intensity": 66, "raman_active": false, "kinetic_energy": "O 95%", "motion": "stretches Ta–O"}, {"frequency_cm-1": 495, "symmetry": "Bu (⊥ b)", "relative_intensity": 59, "raman_active": false, "kinetic_energy": "O 92%", "motion": "stretches Ta–O"}, {"frequency_cm-1": 499, "symmetry": "Au (∥ b)", "relative_intensity": 22, "raman_active": false, "kinetic_energy": "O 96%", "motion": "stretches Ta–O"}, {"frequency_cm-1": 527, "symmetry": "Bg", "relative_intensity": null, "raman_active": true, "kinetic_energy": "O 99%", "motion": "stretches Ta–O"}, {"frequency_cm-1": 527, "symmetry": "Ag", "relative_intensity": null, "raman_active": true, "kinetic_energy": "O 100%", "motion": "stretches Ta–O and Cu–O"}, {"frequency_cm-1": 536, "symmetry": "Bg", "relative_intensity": null, "raman_active": true, "kinetic_energy": "O 100%", "motion": "stretches Ta–O"}, {"frequency_cm-1": 540, "symmetry": "Ag", "relative_intensity": null, "raman_active": true, "kinetic_energy": "O 100%", "motion": "stretches Ta–O"}, {"frequency_cm-1": 544, "symmetry": "Au (∥ b)", "relative_intensity": 10, "raman_active": false, "kinetic_energy": "O 84%", "motion": "stretches Cu–O and Ta–O"}, {"frequency_cm-1": 562, "symmetry": "Bu (⊥ b)", "relative_intensity": 3, "raman_active": false, "kinetic_energy": "O 83%, Cu 16%", "motion": "stretches Cu–O"}, {"frequency_cm-1": 580, "symmetry": "Bu (⊥ b)", "relative_intensity": 1, "raman_active": false, "kinetic_energy": "O 82%, Cu 17%", "motion": "stretches Cu–O"}, {"frequency_cm-1": 582, "symmetry": "Au (∥ b)", "relative_intensity": 1, "raman_active": false, "kinetic_energy": "O 84%, Cu 16%", "motion": "stretches Cu–O"}, {"frequency_cm-1": 588, "symmetry": "Bg", "relative_intensity": null, "raman_active": true, "kinetic_energy": "O 98%", "motion": "stretches Cu–O and Ta–O"}, {"frequency_cm-1": 592, "symmetry": "Ag", "relative_intensity": null, "raman_active": true, "kinetic_energy": "O 100%", "motion": "stretches Cu–O and Ta–O"}, {"frequency_cm-1": 625, "symmetry": "Bu (⊥ b)", "relative_intensity": 4, "raman_active": false, "kinetic_energy": "O 100%", "motion": "stretches Ta–O"}, {"frequency_cm-1": 625, "symmetry": "Bg", "relative_intensity": null, "raman_active": true, "kinetic_energy": "O 100%", "motion": "stretches Ta–O"}, {"frequency_cm-1": 628, "symmetry": "Ag", "relative_intensity": null, "raman_active": true, "kinetic_energy": "O 99%", "motion": "stretches Ta–O"}, {"frequency_cm-1": 633, "symmetry": "Au (∥ b)", "relative_intensity": 14, "raman_active": false, "kinetic_energy": "O 94%", "motion": "stretches Ta–O"}, {"frequency_cm-1": 634, "symmetry": "Bg", "relative_intensity": null, "raman_active": true, "kinetic_energy": "O 99%", "motion": "stretches Ta–O"}, {"frequency_cm-1": 636, "symmetry": "Bu (⊥ b)", "relative_intensity": 14, "raman_active": false, "kinetic_energy": "O 97%", "motion": "stretches Ta–O"}, {"frequency_cm-1": 676, "symmetry": "Bg", "relative_intensity": null, "raman_active": true, "kinetic_energy": "O 99%", "motion": "stretches Ta–O"}, {"frequency_cm-1": 677, "symmetry": "Bu (⊥ b)", "relative_intensity": 4, "raman_active": false, "kinetic_energy": "O 99%", "motion": "stretches Ta–O"}, {"frequency_cm-1": 686, "symmetry": "Au (∥ b)", "relative_intensity": 1, "raman_active": false, "kinetic_energy": "O 98%", "motion": "stretches Ta–O"}, {"frequency_cm-1": 689, "symmetry": "Ag", "relative_intensity": null, "raman_active": true, "kinetic_energy": "O 99%", "motion": "stretches Ta–O"}, {"frequency_cm-1": 778, "symmetry": "Au (∥ b)", "relative_intensity": 4, "raman_active": false, "kinetic_energy": "O 97%", "motion": "stretches Ta–O"}, {"frequency_cm-1": 838, "symmetry": "Bg", "relative_intensity": null, "raman_active": true, "kinetic_energy": "O 97%", "motion": "stretches Ta–O"}, {"frequency_cm-1": 856, "symmetry": "Ag", "relative_intensity": null, "raman_active": true, "kinetic_energy": "O 100%", "motion": "stretches Ta–O"}, {"frequency_cm-1": 877, "symmetry": "Au (∥ b)", "relative_intensity": 3, "raman_active": false, "kinetic_energy": "O 100%", "motion": "stretches Ta–O"}, {"frequency_cm-1": 885, "symmetry": "Bu (⊥ b)", "relative_intensity": 5, "raman_active": false, "kinetic_energy": "O 100%", "motion": "stretches Ta–O"}, {"frequency_cm-1": 887, "symmetry": "Ag", "relative_intensity": null, "raman_active": true, "kinetic_energy": "O 100%", "motion": "stretches Ta–O"}, {"frequency_cm-1": 907, "symmetry": "Bg", "relative_intensity": null, "raman_active": true, "kinetic_energy": "O 99%", "motion": "stretches Ta–O"}]}, "structure": {"cell": {"a": 10.814, "b": 6.196, "c": 12.961, "beta": 106.21}, "sites": [["Cu", "4a", 0, 0, 0], ["Cu", "4b", 0, 0.5, 0], ["Ta", "4c", 0.25, 0.25, 0], ["Ta", "4e", 0, 0.6013, 0.25], ["Ta", "8f", 0.1814, 0.0568, 0.2515], ["O", "4e", 0, -0.0155, 0.25], ["O", "8f", 0.0813, 0.3669, 0.9078], ["O", "8f", 0.1228, 0.3603, 0.2502], ["O", "8f", 0.1571, 0.2638, 0.7225], ["O", "8f", 0.159, 0.0835, 0.09], ["O", "8f", 0.2351, 0.008, 0.9014]], "relaxed_in": "r²SCAN", "starting_structure": "a calculated one from the Materials Project"}, "ground_state": {"method": "r²SCAN", "program": "dft", "energy_above_hull_meV_per_atom": 34, "magnetic_order": "none"}, "notes_on_the_results": {"notes": ["The Born charges, as means over directions and each element's atoms, are 0.72 for Cu, 7.62 for Ta and −2.90 for O. A line's dipole needn't follow from the mean Born charges, since their principal values run from 0.41 to 0.93 for Cu, from 6.26 to 9.51 for Ta and from −6.55 to −1.13 for O."]}, "run_times": {"this_property": ["r²SCAN DFPT Γ-point phonons, permittivity and Born charges with their ground state (34 atoms, 50 k-points, further k-points of its own for the field's response): 4.0 min on 16 vCPUs (AMD EPYC).", "r²SCAN DFPT Γ-point phonons with their ground state (34 atoms, 144 k-points): 12 s on one H100 GPU.", "Together these used 65 vCPU-minutes and 12 s of an H100."]}}